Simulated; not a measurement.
{"formula": "Ba3Sr3Sb2N2", "space_group": "P6_3/mmc", "property": "point defect", "of": {"defect": "Pr on Sr's site"}, "method": {"name": "HSE06 supercell at one k-point, with the atoms held where r²SCAN+rVV10 left them after a search in PBEsol, and corrected for its size, with the 4f electrons of Pr held in the core, as many as Pr³⁺ has", "program": "VASP 6.6.1, with our DFT code for the band gap and the permittivities, and pydefect 0.10.1 for the correction", "known_error": "This sort of defect wasn't checked systematically, but donors' levels deeper than 0.1 eV were 0.3 eV from measured ones on average, and anion vacancies' 0.5 eV; any level at which the 4f shell of Pr gains or loses an electron is missing, and so is any charge that needs one."}, "notes": ["Charges from +1 to −1 were calculated, in a supercell of 60 atoms whose images lie 12.6 Å apart. There, at one mean-value k-point, away from Γ, VASP relaxed nine defect structures with PBEsol, and then, with r²SCAN+rVV10, the best at each charge that the defect held. A relaxation stops, often at its first step in the second functional, once it is predicted to gain under 4 meV more in the first or 8 meV in the second, and that gain is counted. One that runs out of steps may have up to 50 meV left. The size correction (after Kumagai and Oba) uses a static permittivity of 28 to 36 by axis.", "Only the nearest neighbours are listed, so longer bonds may be left out.", "The remaining notes are on the crystal's structure and ground state.", "Without spin–orbit coupling, a narrow gap in r²SCAN+rVV10 of a compound of Sb, Te, Hg or Tl can be too wide as well as too narrow."], "caution": "Some of these results are doubtful; see the notes after them.", "values": {"host_band_gap_eV": 1.34, "stable_charges": [1, 0], "transition_levels": [{"charges": "+1/0", "above_valence_band_eV": 1.3, "below_conduction_band_eV": 0.05}]}, "structure": {"cell": {"a": 7.428, "c": 12.553}, "sites": [["Ba", "6h", 0.8277, 0.6554, 0.25], ["Sr", "6g", 0.5, 0, 0], ["Sb", "2a", 0, 0, 0], ["Sb", "2c", "1/3", "2/3", 0.25], ["N", "4f", "1/3", "2/3", 0.6147]], "relaxed_in": "r²SCAN+rVV10", "starting_structure": "a calculated one from the Materials Project"}, "ground_state": {"method": "r²SCAN+rVV10", "program": "our DFT code", "energy_above_hull_meV_per_atom": 12, "magnetic_order": "none"}, "notes_on_the_results": {"notes": ["VASP then ran HSE06 on three of the defect's structures and on the perfect cell, with the atoms held. Those are the states that were stable in r²SCAN or might become so, and the hybrid hasn't tested any other charge. The valence-band top is the perfect cell's highest level, moved by r²SCAN's step from its k-point to the true top, and the gap of 1.3 eV is HSE06's by our DFT code. These values leave out spin–orbit coupling, which narrows the ground state's gap by 0.06 eV.", "As the Fermi level rises through the gap, the defect's charge goes from +1 to 0. (+1/0) lies 1.30 eV above the valence-band top and 0.05 eV below the conduction-band bottom. No negative state was found to be stable in the gap (though the crossing (0/−1) lies only 0.15 eV inside the conduction band).", "Counting from the valence-band top, the study from r²SCAN+rVV10's energies, in the same gap, has (+1/0) at 1.22 eV.", "At a charge of +1, it has 2 N at 2.41 Å and 1 Sb at 3.35 Å, where Sr had 2 N at 2.58 Å, and lies 0.4 Å off the site. At a charge of 0, with one unpaired electron and 43% of the atoms' spin on one Pr, it has 2 N at 2.41 to 2.46 Å, where Sr had 2 N at 2.58 Å, and lies 0.4 Å off the site.", "The 4f electrons of Pr are held in the core, so any band edge, level or trapping that they would bring is left out. At a charge of −1 the extra electrons spread widely from each of the search's usual starting structures that settled in PBEsol, whose conduction band lies too low. So two distorted starting structures were relaxed again at a k-point where that band lies 0.37 eV higher. None gave a settled structure with those electrons localised in the gap. A DX centre isn't ruled out."]}, "run_times": {"this_property": ["Our DFT code, r²SCAN single point, 2 runs (20 atoms): 14 s (18 k-points) and 14 s (75 k-points) on 4 vCPUs (Intel Xeon 6975P-C).", "Our DFT code, r²SCAN single point with band energies, 2 runs (20 atoms, 75 k-points): 14 s (bands at 3 k-points) and 87 s (bands at 48 k-points) on 4 vCPUs (Intel Xeon).", "Our DFT code, HSE06 single point with band energies (20 atoms, 48 k-points, bands at 2 k-points): 4.2 min on 32 vCPUs (Intel Xeon).", "Our DFT code, r²SCAN single point with band energies (20 atoms, 48 k-points, bands at 4 k-points): 29 s on 4 vCPUs (Intel Xeon).", "Our DFT code, r²SCAN DFPT Γ-point phonons, permittivity and Born charges with their ground state (20 atoms, 75 k-points, further k-points of its own for the field's response): 6.2 min on 16 vCPUs (Intel Xeon).", "pydefect, finite-size charge corrections, 9 runs: 2 to 3 s each on 4 vCPUs, summing to 21 s.", "Its runs, timed or not, include those on the perfect crystal, and the semilocal search for the defect's structures."]}}